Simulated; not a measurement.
{"material": "Al0.75Sc0.25N with Si on 6.25% of the cation sites and compensating vacancies on 2.08% of the cation sites, as a (0001) film at +1% biaxial strain", "wanted": "its permittivity, stiffness and piezoelectric constants", "series": ["Al0.75Sc0.25N with 3 X on cation sites and 1 cation vacancy, in a cell of 48 formula units, as a film at +1% strain: the element X changes", "Al0.75Sc0.25N with 3 Si on cation sites and 1 cation vacancy, in a cell of 48 formula units, as a film: the strain changes"], "method": "Plane-wave PAW DFT in our DFT code, at 0 K, in a neutral periodic cell of 48 formula units, Al32Sc12Si3N48, with a smooth cutoff centred at 570 eV (510 in HSE06). Structures were searched with the learned potential PET-MAD, and relaxed on the forces of r²SCAN+rVV10. The cations are in one fixed quasi-random arrangement. Vacancies and guest anions are on the lowest sites that a search of the stress-free phase found. The film is a bulk cell with no surfaces, whose plane is held at this strain from the same composition's stress-free wurtzite phase (positive is tensile). Its height is free. Values in r²SCAN, PBEsol and LDA are each relaxed again in that functional, on its own lattice. Gaps are between the last filled and the first empty level on four k-points that include Γ, after a search for lower electronic states, and HSE06's are on the r²SCAN+rVV10 structures. Optical permittivities and Born charges are by perturbation theory, on k-points that our DFT code refines. The ions' harmonic response, the stiffness and the Berry phases are by finite differences on the k-point (¼, ¼, ¼).", "definitions": "Permittivities are relative and at fixed strain, stiffnesses are at fixed field, and piezoelectric constants are the proper ones. All are those of one domain, with no part from moving walls, hopping defects or a change of phase. Axis 3 is c, from a cation to the anion that it bonds along c, and the tensors are averaged about it. d33f = e33/C33 and e31f = e31 − e33·C13/C33 are a clamped film's, kt² = e33²/(e33² + ε₀·ε33·C33), and the sound speed is the longitudinal one at open circuit. Stiffnesses are the slopes of the stress in the strained state, and C13 is that of σ3. The effective polar frequency is that at which one vibration with all the Born charges' strength would give the ions' part of the permittivity. The shifts are means along axis 3, for a field or a strain along it, and linearity is tested only there. Coordinations are Hoppe's effective ones.", "known_errors": ["Mean errors of r²SCAN+rVV10 against measurements at room temperature, with marks that were set beforehand: undoped wurtzites' stiffness, 5% on 15 values (mark 10%); undoped wurtzites' piezoelectric constants, 17% on 6 values (mark 20%); undoped wurtzites' static permittivity, 8% on 5 values (mark 15%); AlScN's stiffness, 5% on 14 values (mark 10%) and 8% on 6 changes with doping (mark 50%); AlScN's piezoelectric constants e, 10% on 11 values (mark 20%) and 22% on 2 changes with doping (mark 50%); AlScN's piezoelectric constants d, 13% on 7 values (mark 30%); d33 in wurtzite alloys other than AlScN, 57% on 4 values (mark 30%), which misses; their gain in d33, 37% on 6 changes with doping (mark 50%); AlN alloys' coupling, 36% on 7 values (mark 30%) and 65% on 2 changes with doping (mark 50%), which misses; AlN alloys' sound speed, 6% on 5 values (mark 7%) and 20% on 3 changes with doping (mark 50%); AlN alloys' static permittivity, 19% on 8 values (mark 20%); wurtzites' optical permittivity, 12% on 11 values (mark 10%) and 37% on 5 changes with doping (mark 50%), which misses.", "For AlN and its alloys alone, the sizes were off by these amounts: static permittivity −35 to +15% (9 values); constants e −13 to +24% (14 values); constants d −22 to +28% (9 values); coupling −4 to +94% (7 values); stiffness −16 to +14% (19 values); optical permittivity −6 to −3% (3 values).", "Most alloys' measured values are films' or resonators', and laboratories differ by up to about half, so that error may not all be the method's. Strained films, GaN's piezoelectric constants and hosts other than AlN, GaN and ZnO weren't checked against measurements.", "Against denser k-meshes, in three alloys, the semilocal permittivities, stiffnesses and e33 moved by 0.2% at most, and the shears' e by under 2%.", "In 8 polar cells VASP, along our DFT code's patterns of shifts, differed on average by 12.6% in the ions' part of ε33, 1.2% in e33 and 0.3% in C33.", "In 12 nitride alloys, the standard deviation between two or three quasi-random arrangements was 0 to 8% in e33, 1 to 12% in d33f and 0 to 5% in ε33."], "phases": {"wurtzite": {"static_permittivity_33": {"r²SCAN+rVV10": 12.83, "r²SCAN": 12.77, "PBEsol": 13.83, "LDA": 13.63}, "static_permittivity_11": {"r²SCAN+rVV10": 9.41, "r²SCAN": 9.45, "PBEsol": 9.96, "LDA": 9.75}, "optical_permittivity_33": {"r²SCAN+rVV10": 5.04, "r²SCAN": 5.01, "PBEsol": 5.52, "LDA": 5.46}, "optical_permittivity_11": {"r²SCAN+rVV10": 4.82, "r²SCAN": 4.8, "PBEsol": 5.24, "LDA": 5.18}, "e33_C_per_m2": {"r²SCAN+rVV10": 2.52, "r²SCAN": 2.43, "PBEsol": 2.69, "LDA": 2.82}, "e31_C_per_m2": {"r²SCAN+rVV10": -0.55, "r²SCAN": -0.52, "PBEsol": -0.57, "LDA": -0.61}, "e15_C_per_m2": {"r²SCAN+rVV10": -0.2, "r²SCAN": -0.19, "PBEsol": -0.22, "LDA": -0.23}, "d33f_pm_per_V": {"r²SCAN+rVV10": 11.56, "r²SCAN": 11.0, "PBEsol": 14.04, "LDA": 14.35}, "e31f_C_per_m2": {"r²SCAN+rVV10": -1.9, "r²SCAN": -1.78, "PBEsol": -2.19, "LDA": -2.37}, "thickness_coupling_kt2_percent": {"r²SCAN+rVV10": 20.4, "r²SCAN": 19.1, "PBEsol": 23.6, "LDA": 25.1}, "C33_GPa": {"r²SCAN+rVV10": 218, "r²SCAN": 221, "PBEsol": 192, "LDA": 197}, "C11_GPa": {"r²SCAN+rVV10": 312, "r²SCAN": 311, "PBEsol": 294, "LDA": 309}, "C12_GPa": {"r²SCAN+rVV10": 135, "r²SCAN": 131, "PBEsol": 132, "LDA": 141}, "C13_GPa": {"r²SCAN+rVV10": 117, "r²SCAN": 115, "PBEsol": 115, "LDA": 123}, "C44_GPa": {"r²SCAN+rVV10": 107, "r²SCAN": 107, "PBEsol": 100, "LDA": 104}, "sound_speed_along_c_km_per_s": {"r²SCAN+rVV10": 9.09, "r²SCAN": 9.09, "PBEsol": 8.71, "LDA": 8.8}, "gap_eV": {"r²SCAN+rVV10": 3.09, "r²SCAN": 3.11, "PBEsol": 2.69, "LDA": 2.66, "HSE06": 3.97}, "lattice_constants_A": {"r²SCAN+rVV10": [3.244, 4.942], "r²SCAN": [3.248, 4.956], "PBEsol": [3.251, 4.93], "LDA": [3.226, 4.881]}, "what_explains_them_in_r²SCAN+rVV10": {"c_over_a": 1.523, "mean_u": 0.3972, "least_and_most_buckling_of_a_column_A": [0.03, 0.68], "volume_per_cation_site_A3": 22.52, "density_g_per_cm3": 3.317, "by_element": {"Al": {"coordination": 3.9, "bond_A": 1.905, "bader_charge_e": 2.49, "born_charge_11_33_e": [2.63, 2.75], "shift_against_N_pm_per_MV_per_cm": 0.27, "shift_against_N_pm_per_percent_of_strain": 1.19}, "Sc": {"coordination": 4.1, "bond_A": 2.086, "bader_charge_e": 1.9, "born_charge_11_33_e": [2.99, 3.32], "shift_against_N_pm_per_MV_per_cm": 0.48, "shift_against_N_pm_per_percent_of_strain": 2.24}, "Si": {"coordination": 3.8, "bond_A": 1.777, "bader_charge_e": 3.13, "born_charge_11_33_e": [3.21, 3.39], "shift_against_N_pm_per_MV_per_cm": 0.23, "shift_against_N_pm_per_percent_of_strain": 0.43}, "N": {"coordination": 3.6, "bond_A": 1.92, "bader_charge_e": -2.33, "born_charge_11_33_e": [-2.7, -2.87]}}, "mean_stress_in_the_plane_GPa": 3.4, "vacancies'_and_guest_anions'_sites": [{"what": "cation vacancy", "bonded_sites": ["N", "N", "N", "N"], "nearest_dopant_A": 3.1}], "effective_polar_frequency_11_33_per_cm": [606, 494], "ions'_part_of_the_permittivity_33": {"linear": 7.79, "between fields of ±1 MV/cm": 7.77}, "with_the_ions_clamped": {"e33_C_per_m2": -0.43, "C33_GPa": 384}, "ions'_part_of_e33_C_per_m2": {"linear": 2.95, "between strains of ±0.5%": 2.96}}}}, "changes": {"from": "Al0.75Sc0.25N with Si on 6.25% of the cation sites and compensating vacancies on 2.08% of the cation sites, as a (0001) film at 0% biaxial strain", "the wurtzite phase's static permittivity along c": {"r²SCAN+rVV10": 0.55, "r²SCAN": 0.52, "PBEsol": 0.69, "LDA": 0.7, "methods_agree_on_the_sign": "yes"}, "the wurtzite phase's e33, in C/m²": {"r²SCAN+rVV10": 0.29, "r²SCAN": 0.29, "PBEsol": 0.33, "LDA": 0.34, "methods_agree_on_the_sign": "yes"}, "the wurtzite phase's d33 with its plane clamped, in pm/V": {"r²SCAN+rVV10": 2.31, "r²SCAN": 2.2, "PBEsol": 3.14, "LDA": 3.21, "methods_agree_on_the_sign": "yes"}, "the wurtzite phase's thickness coupling kt², in %": {"r²SCAN+rVV10": 4.4, "r²SCAN": 4.3, "PBEsol": 5.5, "LDA": 5.7, "methods_agree_on_the_sign": "yes"}, "the wurtzite phase's C33, in GPa": {"r²SCAN+rVV10": -23, "r²SCAN": -23, "PBEsol": -24, "LDA": -25, "methods_agree_on_the_sign": "yes"}}, "r²SCAN+rVV10_structure_of_the_wurtzite_phase": {"cell_A": [[9.733, 0.0, 0.0], [0.0, 11.239, 0.0], [0.0, 0.0, 9.883]], "fractional_positions": {"Al": "0.9985 0.0041 0.0020; 0.1606 0.2531 0.0039; 0.9977 0.1637 0.2528; 0.1594 0.4158 0.2480; 0.9929 0.0017 0.5049; 0.1532 0.2534 0.5013; 0.9951 0.1711 0.7539; 0.1588 0.4149 0.7543; 0.9997 0.5029 0.0006; 0.1529 0.9169 0.2591; 0.9950 0.4950 0.5009; 0.1579 0.7521 0.5058; 0.9895 0.6640 0.7495; 0.1585 0.9192 0.7487; 0.3299 0.1709 0.2621; 0.5096 0.2482 0.4978; 0.3367 0.5011 0.0155; 0.5023 0.7485 0.9966; 0.5090 0.9192 0.2579; 0.5119 0.7505 0.5064; 0.5058 0.9122 0.7473; 0.8339 0.2469 0.0009; 0.6689 0.1563 0.2575; 0.6757 0.9979 0.5062; 0.8333 0.2514 0.5033; 0.6725 0.1662 0.7507; 0.8396 0.7470 0.0027; 0.8406 0.9166 0.2561; 0.6788 0.5002 0.5084; 0.8333 0.7507 0.5017; 0.6803 0.6693 0.7526; 0.8403 0.9148 0.7513", "Sc": "0.1571 0.7508 0.9891; 0.3331 0.0037 0.0071; 0.5026 0.2606 0.0124; 0.3326 0.9934 0.4827; 0.3265 0.1639 0.7358; 0.5043 0.4154 0.7229; 0.3311 0.6742 0.2448; 0.3369 0.4910 0.4699; 0.3326 0.6655 0.7355; 0.6731 0.9977 0.9946; 0.8289 0.4122 0.2441; 0.6681 0.6655 0.2432", "Si": "0.0005 0.6686 0.2547; 0.8373 0.4195 0.7544; 0.6633 0.5059 0.9976", "N": "0.9989 0.0021 0.1954; 0.1595 0.2490 0.1973; 0.9938 0.1642 0.4463; 0.1433 0.4095 0.4372; 0.9960 0.0074 0.6964; 0.1444 0.2577 0.6919; 0.9968 0.1697 0.9455; 0.1623 0.4188 0.9497; 0.0045 0.5192 0.1928; 0.1413 0.7545 0.2039; 0.9973 0.6620 0.4380; 0.1431 0.9104 0.4488; 0.9896 0.4954 0.6986; 0.1443 0.7539 0.7003; 0.9838 0.6560 0.9368; 0.1555 0.9274 0.9399; 0.3264 0.9949 0.2291; 0.5012 0.2140 0.2074; 0.3276 0.1821 0.4582; 0.5219 0.4128 0.4962; 0.3327 0.9797 0.6968; 0.5125 0.2346 0.6933; 0.3212 0.1782 0.9461; 0.5104 0.4416 0.9438; 0.3154 0.4998 0.2064; 0.5042 0.7663 0.1854; 0.3341 0.6844 0.4646; 0.5219 0.9102 0.4488; 0.3123 0.4912 0.6875; 0.5223 0.7493 0.6967; 0.3405 0.6629 0.9566; 0.5008 0.9058 0.9369; 0.6761 0.9924 0.2055; 0.8326 0.2342 0.1907; 0.6753 0.1618 0.4520; 0.8336 0.4149 0.4521; 0.6755 0.9989 0.7023; 0.8335 0.2650 0.7001; 0.6781 0.1738 0.9382; 0.8276 0.4202 0.9393; 0.6747 0.5022 0.1671; 0.8567 0.7515 0.1973; 0.6725 0.6627 0.4540; 0.8361 0.9138 0.4488; 0.7007 0.5069 0.7022; 0.8370 0.7526 0.6926; 0.6732 0.6624 0.9493; 0.8502 0.9057 0.9428"}}, "run_times": ["one phase's search with PET-MAD, and its r²SCAN+rVV10 relaxations in our DFT code, 2 runs (95 atoms): 399 to 971 s each on 4 vCPUs (AMD EPYC).", "one phase's r²SCAN+rVV10 relaxations in our DFT code as a clamped film, with starts and steps from PET-MAD (95 atoms): 171 s on 4 vCPUs (AMD EPYC).", "r²SCAN+rVV10 relaxations and responses to fields and strains, for 1 phase, in our DFT code (95 atoms): 2,149 s on 16 vCPUs (Intel Xeon).", "the phases relaxed again in r²SCAN, in our DFT code, with steps from PET-MAD (95 atoms): 204 s on 8 vCPUs (Intel Xeon).", "r²SCAN relaxations and responses to fields and strains, for 1 phase, in our DFT code (95 atoms): 875 s on 16 vCPUs (AMD EPYC).", "the phases relaxed again in PBEsol, in our DFT code, with steps from PET-MAD (95 atoms): 76 s on 8 vCPUs (AMD EPYC).", "PBEsol relaxations and responses to fields and strains, for 1 phase, in our DFT code (95 atoms): 722 s on 16 vCPUs (AMD EPYC).", "the phases relaxed again in LDA, in our DFT code, with steps from PET-MAD (95 atoms): 69 s on 8 vCPUs (Intel Xeon).", "LDA relaxations and responses to fields and strains, for 1 phase, in our DFT code (95 atoms): 245 s on 16 vCPUs (AMD EPYC).", "HSE06 single points in our DFT code, with a search for lower electronic states (95 atoms): 164 s on 16 vCPUs (Intel Xeon)."]}